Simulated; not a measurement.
{"material": "amorphous SiO₂/largely crystalline HfO₂ with an oxide layer of 75% Al and 25% P", "family": "dipole layers between amorphous silica and largely crystalline hafnia", "design": {"dopant": "Al", "codopant": "P", "share": 25}, "added_cations_1e14_per_cm2": {"Al": 5.44, "P": 1.81}, "method": "Learned potentials made this structure. NEP89 quenched the two films, and PET-MAD relaxed them, and then, with every mass set to 25 u, melted the middle of the stack at 5000 K, held it at 3200 K for 4.5 ps, cooled it to 1400 K in 9 ps and then to 100 K, and relaxed it. r²SCAN at 500 eV (PAW, Γ point, dipole correction) then relaxed it for up to 12 steps, towards 0.12 eV/Å. Atoms tagged 0 stayed where the potentials put them, and those tagged 2 moved as one body. The undoped stacks' and crystalline oxides' values were calculated beforehand in the DFT code, with the same PAW files. A threshold shift is the vacuum step of a blank, which is the same stack with a layer of HfO₂, less this stack's. In trials with P alone, no chain of bonds joined the silica to the hafnia in 3 of 16 cells. The shift of such a cell is that of two separate faces with the oxide between them, and not of a bonded gate stack.", "check_against_measurements": "This method missed its check: for six elements, differences between mean shifts were 0.32 V off, where 0.25 was allowed and predicting no change gives 0.44. That supports a large change's direction, and not its size. The other quantities are unchecked. Measured with Al alone, in other stacks: +40 mV for each 10¹⁴/cm² (Suarez-Segovia et al., IEEE Electron Device Letters), and +0.12 V for 0.56 nm of its oxide (Zheng et al., IEEE Transactions on Electron Devices, 2022). No measured shift was compared for P.", "limits": "There is no silicon channel, gate metal or fixed charge, and the layer was put at the interface by hand. The potentials have no explicit long-range electrostatics. PET-MAD's energies favour large dipoles more than r²SCAN's do, so it probably exaggerates differences between layers. The slab's free faces can set its gap. The melt's height is fixed by an assumed volume for each oxide, which the added thickness mostly repeats.", "note": "This is one small glass. Its step scatters from glass to glass by 0.6 to 1.2 V, depending on the layer, so only the mean of many is a prediction. A state's shares are as the DFT code divides it among the atoms, and another division would give other shares.", "zero_of_the_shifts": "The blank only adds HfO₂ to HfO₂, which should shift nothing, yet its vacuum step lies 0.26 ± 0.05 V from that of the stack with no layer, for an unknown cause. So the zero of these shifts is unsure by about that much, and those from the blank were mostly more negative than the measured ones.", "threshold_shift_of_all_cells_V": {"mean": 0.041, "standard_error": 0.094, "cells": 127, "mean_from_the_stack_with_no_layer": 0.302}, "r2SCAN": {"vacuum_step_hafnia_less_silica_eV": -0.609, "slab_gap_eV": 4.177, "highest_filled_state_shares": {"O": 0.95, "Si": 0.0, "Hf": 0.05, "Al": 0.0, "P": 0.0}, "lowest_empty_state_shares": {"O": 0.38, "Si": 0.0, "Hf": 0.61, "Al": 0.01, "P": 0.0}, "threshold_shift_V": -0.397, "largest_force_left_eV_per_angstrom": 0.085, "dopants": {"Al": {"effective_coordination_number": 4.32, "oxygen_bond_angstrom": 1.798, "share_of_its_oxygens_on_Si": 0.3, "share_of_its_oxygens_on_Hf": 0.65}, "P": {"effective_coordination_number": 3.86, "oxygen_bond_angstrom": 1.536, "share_of_its_oxygens_on_Si": 0.14, "share_of_its_oxygens_on_Hf": 0.43}}, "Si_O_Si_bridges": 43, "oxygens_on_one_Si": 10, "O_O_bonds": 0}, "structure_from_the_learned_potentials": {"cell_angstrom": [10.5, 10.5, 29.0], "elements": "O Si O Si O O O O O O Si O Si O O O O Si O Si O O O Si O O Si O O O O Si Si Si O O Si O Si O O O O O O O Si Si Si O Si O Si Si O Si O O O O Si O Si Si O O O O O O Si O O Hf O O Hf Hf Hf Hf O Hf O O Hf O Hf Hf Hf Hf O Hf O O O Hf O O Hf Hf O O O O O O O O O O O Hf Hf O O O O O Hf O Hf Hf O Hf Hf O O O Hf O O O O O O O Hf O O O O O O O O O O O O O Al O O P O O O O Al O Al O Al Al Al P", "tags": "0111001110100100101001000110011000001110001100011101000001111011111110112112122221121222211112211221122221221212112122212112111222211211111212111111111111111111111111", "positions_angstrom": [[3.092, 1.121, 7.686], [9.971, 7.102, 12.112], [5.314, 5.876, 9.927], [5.663, 9.11, 10.931], [2.183, 6.984, 5.895], [3.866, 6.94, 7.936], [2.062, 2.213, 9.667], [0.147, 6.624, 10.711], [2.708, 0.781, 11.792], [9.058, 6.115, 8.604], [2.632, 9.812, 11.042], [5.565, 9.463, 7.528], [1.804, 0.98, 8.652], [1.924, 5.4, 13.046], [3.583, 2.873, 5.872], [0.832, 9.074, 6.534], [0.131, 4.331, 9.146], [8.568, 6.41, 7.094], [1.849, 10.136, 9.622], [7.041, 9.083, 8.089], [3.903, 4.361, 8.169], [0.305, 7.366, 13.519], [1.005, 6.893, 8.207], [4.42, 4.039, 6.655], [9.868, 6.897, 6.204], [5.906, 7.716, 11.736], [5.747, 1.493, 11.859], [9.535, 0.22, 5.526], [8.294, 2.97, 8.155], [0.728, 9.999, 16.981], [4.09, 9.229, 10.532], [8.001, 0.454, 6.058], [0.483, 0.132, 6.26], [3.167, 1.306, 6.081], [6.786, 10.088, 5.32], [8.024, 4.979, 6.471], [2.823, 5.104, 11.755], [6.726, 5.216, 12.153], [8.234, 4.678, 12.006], [7.524, 7.674, 7.336], [7.779, 2.079, 5.88], [0.487, 0.898, 7.707], [6.757, 9.071, 9.697], [9.199, 5.781, 12.695], [7.997, 10.326, 7.587], [5.934, 3.531, 6.862], [3.774, 6.914, 6.291], [9.23, 3.478, 9.432], [3.023, 2.138, 10.968], [1.997, 8.872, 12.17], [7.532, 3.424, 6.803], [4.257, 5.694, 12.344], [3.947, 5.738, 9.042], [5.308, 9.598, 5.931], [4.627, 8.132, 5.58], [0.841, 7.464, 6.683], [4.285, 0.281, 5.514], [9.55, 2.192, 10.397], [5.888, 10.378, 11.942], [9.079, 8.418, 11.992], [8.656, 1.958, 11.755], [4.343, 5.45, 5.827], [0.058, 5.992, 9.207], [5.59, 6.151, 11.513], [8.392, 4.478, 10.416], [8.185, 3.125, 17.8], [2.776, 3.503, 11.731], [2.756, 5.671, 10.203], [7.12, 2.006, 11.235], [1.712, 0.873, 5.449], [2.218, 10.497, 16.437], [8.693, 3.295, 12.722], [3.794, 3.146, 21.673], [3.944, 8.097, 15.959], [5.655, 10.463, 18.546], [8.994, 8.392, 23.627], [9.483, 0.156, 15.91], [10.291, 3.141, 23.256], [2.38, 8.394, 22.155], [5.043, 3.142, 23.257], [6.515, 10.142, 21.865], [6.917, 1.375, 17.768], [5.231, 8.788, 14.742], [9.043, 6.641, 21.67], [9.251, 10.084, 19.598], [8.994, 1.394, 23.627], [10.291, 6.641, 23.255], [10.292, 10.141, 23.256], [7.628, 1.392, 22.152], [0.145, 5.946, 15.061], [2.511, 8.448, 19.936], [3.872, 10.011, 19.542], [5.522, 2.144, 13.397], [9.043, 10.14, 21.67], [3.745, 8.395, 23.631], [6.717, 4.475, 18.648], [10.401, 8.519, 19.281], [3.745, 4.898, 23.632], [2.379, 4.895, 22.156], [3.673, 6.622, 19.558], [3.109, 9.609, 17.545], [0.935, 4.892, 23.678], [3.745, 1.395, 23.63], [8.995, 4.893, 23.628], [1.266, 6.644, 21.867], [0.304, 3.668, 18.35], [9.045, 3.142, 21.669], [6.188, 8.391, 23.676], [3.128, 1.376, 19.848], [6.516, 3.141, 21.867], [10.443, 1.207, 19.685], [5.042, 10.141, 23.257], [1.516, 3.244, 16.868], [7.671, 8.746, 19.9], [6.187, 1.391, 23.678], [6.626, 5.339, 16.849], [1.266, 3.142, 21.868], [1.266, 10.144, 21.868], [7.629, 4.892, 22.152], [7.858, 1.402, 19.771], [2.378, 1.393, 22.156], [9.455, 2.898, 19.586], [2.941, 7.005, 17.704], [7.628, 8.392, 22.152], [3.821, 3.313, 19.512], [5.703, 2.756, 18.762], [2.471, 1.523, 16.411], [3.794, 10.143, 21.672], [5.042, 6.641, 23.256], [6.515, 6.641, 21.865], [3.794, 6.645, 21.672], [8.054, 4.651, 20.002], [10.377, 2.02, 16.07], [0.937, 8.392, 23.68], [6.299, 8.208, 17.015], [3.174, 3.691, 17.76], [1.208, 8.178, 17.955], [7.043, 6.654, 14.795], [2.603, 4.924, 20.084], [0.937, 1.391, 23.68], [4.673, 6.022, 15.42], [6.187, 4.891, 23.678], [5.088, 5.18, 19.481], [8.428, 10.321, 17.669], [3.865, 3.695, 14.499], [6.285, 4.217, 14.655], [7.932, 1.553, 15.863], [0.118, 9.823, 14.303], [0.189, 7.166, 16.578], [2.614, 9.611, 15.131], [1.568, 8.689, 13.874], [5.003, 8.195, 19.502], [5.414, 2.229, 15.962], [5.184, 2.97, 14.689], [2.582, 7.215, 14.743], [4.646, 2.028, 10.799], [8.98, 0.682, 12.61], [8.176, 9.369, 14.78], [9.169, 9.606, 13.252], [9.331, 4.597, 15.53], [6.44, 8.792, 18.667], [1.702, 4.805, 15.573], [8.918, 3.032, 16.129], [3.067, 5.404, 14.483], [6.813, 8.398, 15.322], [6.174, 5.59, 15.428]]}, "structure_after_r2SCAN": {"cell_angstrom": [10.5, 10.5, 29.0], "elements": "O Si O Si O O O O O O Si O Si O O O O Si O Si O O O Si O O Si O O O O Si Si Si O O Si O Si O O O O O O O Si Si Si O Si O Si Si O Si O O O O Si O Si Si O O O O O O Si O O Hf O O Hf Hf Hf Hf O Hf O O Hf O Hf Hf Hf Hf O Hf O O O Hf O O Hf Hf O O O O O O O O O O O Hf Hf O O O O O Hf O Hf Hf O Hf Hf O O O Hf O O O O O O O Hf O O O O O O O O O O O O O Al O O P O O O O Al O Al O Al Al Al P", "tags": "0111001110100100101001000110011000001110001100011101000001111011111110112112122221121222211112211221122221221212112122212112111222211211111212111111111111111111111111", "positions_angstrom": [[3.092, 1.121, 7.686], [9.991, 7.051, 11.963], [5.303, 5.871, 9.914], [5.714, 9.062, 10.886], [2.183, 6.984, 5.895], [3.866, 6.94, 7.936], [2.06, 2.197, 9.674], [0.224, 6.486, 10.644], [2.832, 0.701, 11.692], [9.058, 6.115, 8.604], [2.732, 9.754, 10.9], [5.565, 9.463, 7.528], [1.804, 0.98, 8.652], [1.878, 5.277, 12.949], [3.583, 2.873, 5.872], [0.832, 9.074, 6.534], [0.164, 4.298, 8.989], [8.568, 6.41, 7.094], [1.885, 10.101, 9.538], [7.041, 9.083, 8.089], [3.903, 4.361, 8.169], [0.372, 7.356, 13.306], [1.005, 6.893, 8.207], [4.42, 4.039, 6.655], [9.868, 6.897, 6.204], [5.918, 7.678, 11.716], [5.848, 1.444, 11.67], [9.535, 0.22, 5.526], [8.294, 2.97, 8.155], [0.943, 9.968, 16.638], [4.185, 9.195, 10.373], [8.001, 0.454, 6.058], [0.483, 0.132, 6.26], [3.167, 1.306, 6.081], [6.786, 10.088, 5.32], [8.024, 4.979, 6.471], [2.811, 5.033, 11.681], [6.709, 5.134, 12.035], [8.237, 4.64, 11.919], [7.524, 7.674, 7.336], [7.779, 2.079, 5.88], [0.487, 0.898, 7.707], [6.826, 9.013, 9.686], [9.189, 5.767, 12.575], [7.997, 10.326, 7.587], [5.934, 3.531, 6.862], [3.774, 6.914, 6.291], [9.288, 3.458, 9.362], [3.122, 2.077, 10.892], [2.107, 8.738, 11.938], [7.532, 3.424, 6.803], [4.221, 5.678, 12.325], [3.947, 5.738, 9.042], [5.308, 9.598, 5.931], [4.627, 8.132, 5.58], [0.841, 7.464, 6.683], [4.285, 0.281, 5.514], [9.679, 2.195, 10.314], [5.942, 10.341, 11.86], [9.146, 8.379, 11.736], [8.731, 1.92, 11.62], [4.343, 5.45, 5.827], [0.073, 5.941, 9.137], [5.58, 6.126, 11.496], [8.449, 4.448, 10.341], [8.434, 3.095, 17.445], [2.945, 3.443, 11.671], [2.745, 5.637, 10.163], [7.228, 1.89, 11.009], [1.712, 0.873, 5.449], [2.423, 10.467, 16.078], [8.669, 3.24, 12.611], [4.086, 3.124, 21.283], [4.144, 8.095, 15.627], [5.9, 10.437, 18.197], [9.286, 8.37, 23.237], [9.693, 0.145, 15.58], [10.583, 3.119, 22.866], [2.672, 8.372, 21.765], [5.335, 3.12, 22.867], [6.806, 10.12, 21.475], [7.144, 1.35, 17.422], [5.422, 8.765, 14.392], [9.335, 6.619, 21.28], [9.506, 10.064, 19.216], [9.286, 1.372, 23.237], [10.583, 6.619, 22.865], [10.584, 10.119, 22.866], [7.92, 1.37, 21.762], [0.39, 5.86, 14.751], [2.762, 8.42, 19.557], [4.112, 9.983, 19.165], [5.666, 2.156, 13.163], [9.335, 10.118, 21.28], [4.037, 8.373, 23.241], [7.0, 4.459, 18.305], [10.64, 8.491, 18.923], [4.036, 4.876, 23.241], [2.67, 4.873, 21.766], [3.933, 6.596, 19.177], [3.345, 9.606, 17.171], [1.227, 4.87, 23.288], [4.036, 1.373, 23.24], [9.286, 4.871, 23.238], [1.558, 6.622, 21.476], [0.56, 3.69, 18.02], [9.337, 3.12, 21.279], [6.48, 8.369, 23.285], [3.381, 1.354, 19.478], [6.808, 3.119, 21.477], [10.704, 1.18, 19.236], [5.334, 10.119, 22.866], [1.748, 3.193, 16.555], [7.925, 8.719, 19.518], [6.479, 1.369, 23.288], [6.905, 5.398, 16.554], [1.557, 3.12, 21.478], [1.558, 10.122, 21.477], [7.921, 4.87, 21.762], [8.121, 1.372, 19.416], [2.67, 1.371, 21.766], [9.719, 2.875, 19.213], [3.194, 6.999, 17.331], [7.92, 8.37, 21.762], [4.105, 3.283, 19.14], [5.985, 2.74, 18.436], [2.683, 1.486, 15.989], [4.086, 10.121, 21.282], [5.334, 6.619, 22.866], [6.807, 6.619, 21.475], [4.086, 6.623, 21.281], [8.334, 4.633, 19.64], [10.594, 1.992, 15.747], [1.228, 8.37, 23.289], [6.47, 8.197, 16.664], [3.442, 3.584, 17.391], [1.431, 8.139, 17.599], [7.2, 6.631, 14.445], [2.883, 4.899, 19.693], [1.228, 1.369, 23.29], [4.876, 6.003, 15.173], [6.479, 4.869, 23.288], [5.357, 5.174, 19.075], [8.648, 10.292, 17.31], [4.041, 3.668, 14.308], [6.468, 4.172, 14.456], [8.14, 1.531, 15.504], [0.31, 9.792, 13.993], [0.411, 7.136, 16.234], [2.797, 9.556, 14.787], [1.709, 8.606, 13.636], [5.252, 8.178, 19.15], [5.613, 2.154, 15.707], [5.358, 2.945, 14.474], [2.767, 7.17, 14.425], [4.727, 1.951, 10.618], [9.113, 0.66, 12.46], [8.367, 9.318, 14.492], [9.336, 9.553, 12.992], [9.549, 4.547, 15.19], [6.675, 8.766, 18.312], [1.955, 4.81, 15.4], [9.136, 2.993, 15.777], [3.278, 5.385, 14.271], [6.992, 8.375, 14.987], [6.376, 5.587, 15.158]]}, "run_times": ["melt and quench of 2 cells with the learned potential PET-MAD, 64 runs (166 atoms): 2,057 to 5,194 s each on 4 vCPUs (AMD EPYC, Intel Xeon).", "r²SCAN relaxation, 127 runs (166 atoms): 99 to 726 s each on 16 vCPUs (AMD EPYC, Intel Xeon).", "HSE06 single point, 4 runs (166 atoms): 439 to 823 s each on 16 vCPUs (AMD EPYC, Intel Xeon)."]}